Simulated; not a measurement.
{"formula": "Mg3Rh4Sn4", "space_group": "Immm", "property": "electric field gradients and quadrupole couplings", "method": {"name": "r²SCAN", "program": "dft", "known_error": "In our tests on 74 crystals, 83 quadrupole couplings of various elements lay typically 10% from the measured ones, and within 25% four times in five, though small ones can be far off."}, "notes": ["The gradients are for atoms at rest. Vzz is the tensor's principal value of largest size. A coupling is the size of eQVzz/h, for the isotope's tabulated quadrupole moment Q (Stone, IAEA, INDC(NDS)-0833, 2021). A site's number counts its element's sites in the structure's order.", "Spin–orbit coupling is left out, which can move the gradients at and beside Sn. In our tests it moved some heavy elements' by next to nothing, and Bi's in Bi₂Se₃ by over half."], "caution": "Some of these results are doubtful; see the notes after them.", "values": {"sites": {"Mg1": {"Vzz_1e21_V_per_m2": 3.13, "asymmetry": 0.46, "Vzz_axis": "along c", "isotope": "25Mg", "quadrupole_coupling_size_MHz": 15.1, "highest_NQR_line_MHz": 4.35}, "Mg2": {"Vzz_1e21_V_per_m2": -0.67, "asymmetry": 0.86, "Vzz_axis": "along c (towards a neighbouring Mg)", "isotope": "25Mg", "quadrupole_coupling_size_MHz": 3.23, "highest_NQR_line_MHz": 0.873}, "Rh1": {"Vzz_1e21_V_per_m2": -0.89, "asymmetry": 0.39}, "Rh2": {"Vzz_1e21_V_per_m2": 3.38, "asymmetry": 0.3}, "Sn": {"Vzz_1e21_V_per_m2": -19.1, "asymmetry": 0.45}}}, "structure": {"cell": {"a": 3.143, "b": 8.311, "c": 15.482}, "sites": [["Mg", "2a", 0, 0, 0], ["Mg", "4j", 0.5, 0, 0.4066], ["Rh", "4h", 0, 0.2201, 0.5], ["Rh", "4i", 0, 0, 0.2529], ["Sn", "8l", 0, 0.2979, 0.3371]], "relaxed_in": "r²SCAN", "starting_structure": "a calculated one from the Alexandria database"}, "ground_state": {"method": "r²SCAN", "program": "dft", "energy_above_hull_meV_per_atom": 114, "magnetic_order": "none"}, "notes_on_the_results": {"notes": ["At Rh1, Rh2 and Sn, a coarser mesh of k-points may change the gradient by up to a quarter, or by 0.04 × 10²¹ V/m² where it is small.", "Where the asymmetry is near 1, Vzz's sign and axis say little."]}, "run_times": {"this_property": ["r²SCAN single point with electric field gradients (11 atoms, 900 k-points): 13 s on 16 vCPUs (Intel Xeon).", "r²SCAN single point with electric field gradients (11 atoms, 480 k-points): 29 s on 4 vCPUs (Intel Xeon).", "Together these used 5.4 vCPU-minutes."]}}